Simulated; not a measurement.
{"material": "SrZr₀.₅Ti₀.₅O₃/SrSn₀.₂₅Ti₀.₇₅O₃ on SrTiO₃(001)", "family": "junctions of perovskite oxides", "design": {"substrate": "SrTiO3", "face": "001", "first": "SrZr0.5Ti0.5O3", "second": "SrSn0.25Ti0.75O3"}, "junction": "SrZr₀.₅Ti₀.₅O₃/SrSn₀.₂₅Ti₀.₇₅O₃ on SrTiO₃(001)", "structure": "perovskite", "substrate": "SrTiO₃", "face": "(001)", "method": {"program": "dft", "version": "0.2.0 for most permittivities and relaxations of superlattices", "settings": "PAW at 520 eV. Each layer is relaxed in r²SCAN as a strained bulk crystal. Its band edges are those of a dielectric-dependent hybrid, which is PBE0 with its share of exact exchange set once to the inverse of the layer's electronic permittivity in r²SCAN. r²SCAN adds the shifts from a finer k-mesh and from spin–orbit coupling. The potentials at the atoms of an r²SCAN superlattice line up the two layers, whose middles are held while the interfaces relax, and the barriers are the mean of its two interfaces'."}, "check_against_measurements": {"summary": "The barrier for holes was compared with five measured junctions (Schafranek et al., 2011; Treske et al., 2015; Baniecki et al., 2017; Kim et al., 2019; Hoffmann et al., 2026), which are too few for a verdict. Two of the five are photoemission values that their authors think 0.3 and 0.4 eV too small, and two more junctions were left out since laboratories disagree. Its mean error was 0.58 eV in a value, more than the measured values' mean size of 0.34 eV, and 0.43 eV in a change between two junctions, which beats predicting no change (0.73 eV) only through one of the five. Two barriers calculated as 1.1 eV were measured as 0.16 and 0.30 eV, and one calculated as −0.54 eV as 0.15 eV. HSE06, which hadn't been chosen beforehand, did better on the same five, with 0.37 eV in a value and 0.16 eV in a change. The barrier for electrons did worse than predicting no change, with a mean error of 1.2 eV on six junctions, whose values were derived from valence offsets and gaps, or from tunnelling fits that their authors call underestimates (Kim et al., 2017 and 2019; Cho et al., 2021). Alloys and the gaps are unchecked.", "properties": {"barrier for holes": {"bar": "missed, with too few cases, an error in a change of 0.43 eV, against a bar of 0.35 and 0.73 for predicting no change, and an error in a value of 0.58 eV, against a bar of 0.17", "least_change_taken_as_resolved": "0.75 eV"}}, "failed": {"barrier for electrons": "an error in a change of 0.83 eV, against a bar of 0.13 and 0.27 for predicting no change"}}, "warnings": "An alloy is one small ordered cell, the interfaces are undoped, and the atoms don't vibrate. Whether a layer could be grown, or would relax its strain, separate or take another structure, is untested. Each bulk layer keeps a centre of inversion, so a ferroelectric is calculated unpolarised. The superlattice's free planes can polarise. In five junctions with a titanate, barring their moves in the plane changed the r²SCAN line-up by up to 0.05 eV. Relaxed in the DFT code's r²SCAN, eleven alloys' lattice constants lay from 0.1% below to 0.8% above the interpolated ones, so an alloy's strains can be out by that much. Two B cations in equal amounts are in rock-salt order, whose gap may be far from a random alloy's. The layers share an AO plane at one interface and a BO₂ plane at the other, and the barriers are the mean of the two. Those planes leave no charge even where the cations' valences differ, so any electron gas is left out.", "definitions": "The barrier for electrons is the second layer's conduction edge less the first's, and that for holes is the first's valence edge less the second's. Of the four methods, the last is the result, and the only one that the check against measurements speaks of. The substrate only sets the lattice in the plane. Strain is positive under tension, against a lattice that in an alloy is interpolated linearly between calculated ones.", "barriers_from_the_first_layer_into_the_second_eV": {"r²SCAN": {"electrons": -0.693, "holes": -0.129}, "HSE06": {"electrons": -0.707, "holes": -0.113}, "dielectric-dependent hybrid": {"electrons": -0.732, "holes": -0.167}, "that hybrid with spin–orbit coupling": {"electrons": -0.72, "holes": -0.172}}, "calculated_alignment": "straddling (type I)", "layers": [{"material": "SrZr₀.₅Ti₀.₅O₃", "is_an_ordered_model_of_an_alloy": true, "strains_along_the_cell_vectors_in_the_plane_percent": [-2.54, -2.54], "principal_strains_in_the_plane_percent": [-2.54, -2.54], "strain_along_the_growth_percent": 2.55, "mean_bonds_A": {"Zr–O": 2.073, "Ti–O": 1.955}, "mean_B_O_B_angles_degrees": {"in the plane": 156.8, "across the plane": 180.0}, "electronic_permittivity_r2scan": 4.85, "share_of_exact_exchange": 0.206, "orbitals_of_the_edges_r2scan": {"valence": {"O 2p": 0.992}, "conduction": {"O 2p": 0.04, "Zr 4d": 0.283, "Ti 3d": 0.676}}, "gap_eV": {"r²SCAN": 3.274, "HSE06": 4.379, "dielectric-dependent hybrid": 4.718, "that hybrid with spin–orbit coupling": 4.705}, "structure_before_relaxing_A": {"symbols": ["O", "O", "O", "O", "O", "O", "O", "O", "O", "O", "O", "O", "Zr", "Ti", "Ti", "Zr", "Sr", "Sr", "Sr", "Sr"], "cell": [[5.524, 0.0, 0.0], [0.0, 5.524, 0.0], [0.0, 0.0, 8.140731]], "positions": [[1.2429, 1.5191, -0.203512], [4.0049, 1.2429, 0.203512], [1.5191, 4.2811, -0.203512], [4.2811, 4.0049, 0.203512], [0.276208, 0.0, 2.035183], [2.485792, 2.762, 2.035183], [1.5191, 1.2429, 4.273878], [4.2811, 1.5191, 3.866853], [1.2429, 4.0049, 4.273878], [4.0049, 4.2811, 3.866853], [-0.276208, 0.0, 6.105548], [3.038208, 2.762, 6.105548], [0.0, 0.0, 0.0], [2.762, 2.762, 0.0], [0.0, 0.0, 4.070366], [2.762, 2.762, 4.070366], [2.762, 0.0, 2.035183], [0.0, 2.762, 2.035183], [2.762, 0.0, 6.105548], [0.0, 2.762, 6.105548]]}, "structure_after_relaxing_A": {"symbols": ["O", "O", "O", "O", "O", "O", "O", "O", "O", "O", "O", "O", "Zr", "Ti", "Ti", "Zr", "Sr", "Sr", "Sr", "Sr"], "cell": [[5.524, 0.0, 0.0], [0.0, 5.524, 0.0], [0.000232, 1.6e-05, 8.220568]], "positions": [[1.14331, 1.709975, 8.220032], [3.814035, 1.143083, 0.000176], [1.710197, 4.380932, 8.220392], [4.380922, 3.81404, 0.000537], [0.000591, 0.000251, 2.106343], [2.761525, 2.761757, 2.003941], [1.619038, 1.052048, 4.110821], [4.472081, 1.618925, 4.110108], [1.052151, 3.905091, 4.11046], [3.905194, 4.471968, 4.109747], [5.523641, -0.000235, 6.114226], [2.762707, 2.762258, 6.216627], [-0.0, 0.0, -0.0], [2.762, 2.762, -0.0], [0.000116, 8e-06, 4.110284], [2.762116, 2.762008, 4.110284], [2.761956, 2.9e-05, 2.055144], [0.00016, 2.761979, 2.05514], [2.762276, -1.3e-05, 6.165424], [7.1e-05, 2.762036, 6.165428]]}}, {"material": "SrSn₀.₂₅Ti₀.₇₅O₃", "is_an_ordered_model_of_an_alloy": true, "strains_along_the_cell_vectors_in_the_plane_percent": [-0.88, -0.88], "principal_strains_in_the_plane_percent": [-0.88, -0.88], "strain_along_the_growth_percent": 1.07, "mean_bonds_A": {"Sn–O": 2.036, "Ti–O": 1.958}, "mean_B_O_B_angles_degrees": {"in the plane": 166.2, "across the plane": 179.9}, "electronic_permittivity_r2scan": 5.04, "share_of_exact_exchange": 0.198, "orbitals_of_the_edges_r2scan": {"valence": {"O 2p": 0.993, "Ti 3d": 0.007}, "conduction": {"Ti 3d": 1.0}}, "gap_eV": {"r²SCAN": 2.453, "HSE06": 3.559, "dielectric-dependent hybrid": 3.819, "that hybrid with spin–orbit coupling": 3.813}, "structure_before_relaxing_A": {"symbols": ["O", "O", "O", "O", "O", "O", "O", "O", "O", "O", "O", "O", "Sn", "Ti", "Ti", "Ti", "Sr", "Sr", "Sr", "Sr"], "cell": [[5.524, 0.0, 0.0], [0.0, 5.524, 0.0], [0.0, 0.0, 7.923876]], "positions": [[1.2429, 1.5191, -0.198082], [4.0049, 1.2429, 0.198082], [1.5191, 4.2811, -0.198082], [4.2811, 4.0049, 0.198082], [0.276221, 0.0, 1.980969], [2.485779, 2.762, 1.980969], [1.2429, 1.5191, 4.16002], [4.0049, 1.2429, 3.763856], [1.5191, 4.2811, 4.16002], [4.2811, 4.0049, 3.763856], [-0.276221, 0.0, 5.942907], [3.038221, 2.762, 5.942907], [0.0, 0.0, 0.0], [2.762, 2.762, 0.0], [0.0, 0.0, 3.961938], [2.762, 2.762, 3.961938], [2.762, 0.0, 1.980969], [0.0, 2.762, 1.980969], [2.762, 0.0, 5.942907], [0.0, 2.762, 5.942907]]}, "structure_after_relaxing_A": {"symbols": ["O", "O", "O", "O", "O", "O", "O", "O", "O", "O", "O", "O", "Sn", "Ti", "Ti", "Ti", "Sr", "Sr", "Sr", "Sr"], "cell": [[5.524, 0.0, 0.0], [0.0, 5.524, 0.0], [9e-05, -0.00054, 7.965948]], "positions": [[1.168858, 1.661382, 7.964212], [3.862079, 1.168765, 0.001537], [1.662011, 4.354695, 7.964411], [4.355232, 3.862078, 0.001736], [0.002402, 3.3e-05, 2.044869], [2.759821, 2.761837, 2.006985], [1.471473, 1.291595, 3.98459], [4.23218, 1.471159, 3.981494], [1.29191, 4.052301, 3.984454], [4.052617, 4.231865, 3.981358], [5.521688, -0.000573, 5.921079], [2.764269, 2.761623, 5.958963], [0.0, 0.0, 0.0], [2.762, 2.762, 0.0], [4.5e-05, -0.00027, 3.982974], [2.762045, 2.76173, 3.982974], [2.761827, -0.00038, 2.049445], [0.000312, 2.761648, 2.049459], [2.762263, -0.000159, 5.916503], [-0.000222, 2.761812, 5.916489]]}}], "superlattice": {"thicknesses_A": {"SrSn₀.₂₅Ti₀.₇₅O₃": 21.9, "SrZr₀.₅Ti₀.₅O₃": 26.7}, "atoms_held": [1, 3, 6, 8, 11, 14, 17, 20, 23, 26, 29, 31, 34, 36, 39, 42, 45, 48, 51, 53, 56, 59, 63, 66, 70, 73, 76, 79, 82, 85, 89, 92, 95, 98, 102, 105, 108, 111, 115, 118], "structure_before_relaxing_A": {"symbols": ["O", "O", "O", "O", "O", "O", "O", "O", "O", "O", "O", "O", "O", "O", "O", "O", "O", "O", "O", "O", "O", "O", "O", "O", "O", "O", "O", "O", "O", "O", "O", "O", "O", "Sn", "Sn", "Sn", "Ti", "Ti", "Ti", "Ti", "Ti", "Ti", "Ti", "Ti", "Sr", "Sr", "Sr", "Sr", "Sr", "Sr", "Sr", "Sr", "Sr", "Sr", "Sr", "O", "O", "O", "O", "O", "O", "O", "O", "O", "O", "O", "O", "O", "O", "O", "O", "O", "O", "O", "O", "O", "O", "O", "O", "O", "O", "O", "O", "O", "O", "O", "O", "O", "O", "O", "O", "O", "O", "O", "Zr", "Zr", "Zr", "Ti", "Ti", "Ti", "Ti", "Ti", "Ti", "Ti", "Zr", "Zr", "Zr", "Sr", "Sr", "Sr", "Sr", "Sr", "Sr", "Sr", "Sr", "Sr", "Sr", "Sr", "Sr", "Sr"], "cell": [[5.524, 0.0, 0.0], [0.0, 5.524, 0.0], [0.001002, -0.001433, 48.623203]], "positions": [[1.16977, 1.660489, 48.621467], [1.168858, 1.661382, 7.964212], [1.168948, 1.660842, 15.93016], [3.862169, 1.168225, 7.967485], [3.862259, 1.167685, 15.933433], [1.662922, 4.353802, 48.621666], [1.662011, 4.354695, 7.964411], [1.662101, 4.354155, 15.930359], [4.355322, 3.861538, 7.967684], [4.355412, 3.860998, 15.933632], [0.002402, 3.3e-05, 2.044869], [0.002492, 5.523493, 10.010817], [0.002582, 5.522953, 17.976765], [2.759821, 2.761837, 2.006985], [2.759911, 2.761297, 9.972933], [2.760001, 2.760757, 17.938881], [1.471473, 1.291595, 3.98459], [1.471563, 1.291055, 11.950538], [1.471653, 1.290515, 19.916486], [4.23218, 1.471159, 3.981494], [4.23227, 1.470619, 11.947442], [4.23236, 1.470079, 19.91339], [1.29191, 4.052301, 3.984454], [1.292, 4.051761, 11.950402], [1.29209, 4.051221, 19.91635], [4.052617, 4.231865, 3.981358], [4.052707, 4.231325, 11.947306], [4.052797, 4.230785, 19.913254], [5.521688, 5.523427, 5.921079], [5.521778, 5.522887, 13.887027], [2.764269, 2.761623, 5.958963], [2.764359, 2.761083, 13.924911], [2.764449, 2.760543, 21.890859], [0.0, -0.0, -0.0], [5.52409, 5.52346, 7.965948], [5.52418, 5.52292, 15.931896], [2.76209, 2.76146, 7.965948], [2.76218, 2.76092, 15.931896], [5.524045, 5.52373, 3.982974], [5.524135, 5.52319, 11.948922], [5.524225, 5.52265, 19.91487], [2.762045, 2.76173, 3.982974], [2.762135, 2.76119, 11.948922], [2.762225, 2.76065, 19.91487], [2.761827, 5.52362, 2.049445], [2.761917, 5.52308, 10.015393], [2.762007, 5.52254, 17.981341], [0.000312, 2.761648, 2.049459], [0.000402, 2.761108, 10.015407], [0.000492, 2.760568, 17.981355], [2.762263, -0.000159, 5.916503], [2.762353, 5.523301, 13.882451], [5.523778, 2.761812, 5.916489], [5.523868, 2.761272, 13.882437], [5.523958, 2.760732, 21.848385], [1.143384, 1.708478, 23.960963], [1.143616, 1.708494, 32.181531], [1.143848, 1.70851, 40.402099], [3.814341, 1.141602, 23.961675], [3.814573, 1.141618, 32.182243], [3.814805, 1.141634, 40.402811], [3.814035, 1.143083, 0.000176], [1.710271, 4.379435, 23.961323], [1.710503, 4.379451, 32.181891], [1.710735, 4.379467, 40.402459], [4.381228, 3.812559, 23.962036], [4.38146, 3.812575, 32.182604], [4.381692, 3.812591, 40.403172], [4.380922, 3.81404, 0.000537], [0.000897, 5.52277, 26.067842], [0.001129, 5.522786, 34.28841], [0.001361, -0.001198, 42.508978], [2.761831, 2.760276, 25.96544], [2.762063, 2.760292, 34.186008], [2.762295, 2.760308, 42.406576], [1.619344, 1.050567, 28.07232], [1.619576, 1.050583, 36.292888], [1.619808, 1.050599, 44.513456], [4.472387, 1.617444, 28.071607], [4.472619, 1.61746, 36.292175], [4.472851, 1.617476, 44.512743], [1.052457, 3.90361, 28.071959], [1.052689, 3.903626, 36.292527], [1.052921, 3.903642, 44.513095], [3.9055, 4.470487, 28.071246], [3.905732, 4.470503, 36.291814], [3.905964, 4.470519, 44.512382], [5.523715, 5.522268, 21.855157], [5.523947, 5.522284, 30.075725], [5.524179, 5.5223, 38.296293], [5.524411, 5.522316, 46.516861], [2.763013, 2.760777, 30.178126], [2.763245, 2.760793, 38.398694], [2.763477, 2.760809, 46.619262], [5.524306, 5.522519, 23.961499], [5.524538, 5.522535, 32.182067], [5.52477, 5.522551, 40.402635], [2.762306, 2.760519, 23.961499], [2.762538, 2.760535, 32.182067], [2.76277, 2.760551, 40.402635], [2.762, 2.762, -0.0], [5.524422, 5.522527, 28.071783], [5.524654, 5.522543, 36.292351], [5.524886, 5.522559, 44.512919], [2.762422, 2.760527, 28.071783], [2.762654, 2.760543, 36.292351], [2.762886, 2.760559, 44.512919], [2.762262, 5.522548, 26.016643], [2.762494, 5.522564, 34.237211], [2.762726, 5.52258, 42.457779], [5.524466, 2.760498, 26.016639], [5.524698, 2.760514, 34.237207], [0.00093, 2.76053, 42.457775], [2.76235, 5.52249, 21.906355], [2.762582, 5.522506, 30.126923], [2.762814, 5.522522, 38.347491], [2.763046, 5.522538, 46.568059], [5.524377, 2.760555, 30.126927], [5.524609, 2.760571, 38.347495], [5.524841, 2.760587, 46.568063]]}, "structure_after_relaxing_A": {"symbols": ["O", "O", "O", "O", "O", "O", "O", "O", "O", "O", "O", "O", "O", "O", "O", "O", "O", "O", "O", "O", "O", "O", "O", "O", "O", "O", "O", "O", "O", "O", "O", "O", "O", "Sn", "Sn", "Sn", "Ti", "Ti", "Ti", "Ti", "Ti", "Ti", "Ti", "Ti", "Sr", "Sr", "Sr", "Sr", "Sr", "Sr", "Sr", "Sr", "Sr", "Sr", "Sr", "O", "O", "O", "O", "O", "O", "O", "O", "O", "O", "O", "O", "O", "O", "O", "O", "O", "O", "O", "O", "O", "O", "O", "O", "O", "O", "O", "O", "O", "O", "O", "O", "O", "O", "O", "O", "O", "O", "O", "Zr", "Zr", "Zr", "Ti", "Ti", "Ti", "Ti", "Ti", "Ti", "Ti", "Zr", "Zr", "Zr", "Sr", "Sr", "Sr", "Sr", "Sr", "Sr", "Sr", "Sr", "Sr", "Sr", "Sr", "Sr", "Sr"], "cell": [[5.524, 0.0, 0.0], [0.0, 5.524, 0.0], [0.001002, -0.001433, 48.623203]], "positions": [[1.168692, 1.658572, 48.617071], [1.168858, 1.661382, 7.964212], [1.167405, 1.662477, 15.932263], [3.862169, 1.168225, 7.967485], [3.859725, 1.166069, 15.93532], [1.654961, 4.352582, 48.616794], [1.662011, 4.354695, 7.964411], [1.663693, 4.354098, 15.932597], [4.355322, 3.861538, 7.967684], [4.355549, 3.858378, 15.935569], [-0.003786, 0.001273, 2.030297], [0.002492, 5.523493, 10.010817], [0.001545, 5.521105, 17.981432], [2.758696, 2.763503, 2.001135], [2.759911, 2.761297, 9.972933], [2.759411, 2.758831, 17.949534], [1.471298, 1.291484, 3.976527], [1.471563, 1.291055, 11.950538], [1.473354, 1.287421, 19.929726], [4.231855, 1.475267, 3.975687], [4.23227, 1.470619, 11.947442], [4.232933, 1.470471, 19.92745], [1.288011, 4.051467, 3.976626], [1.292, 4.051761, 11.950402], [1.290204, 4.047314, 19.929532], [4.047504, 4.235308, 3.975768], [4.052707, 4.231325, 11.947306], [4.049866, 4.230393, 19.927212], [5.521054, 5.523984, 5.916524], [5.521778, 5.522887, 13.887027], [2.762131, 2.762248, 5.955152], [2.764359, 2.761083, 13.924911], [2.763608, 2.759057, 21.914366], [-0.003345, 0.002385, -0.033157], [5.52409, 5.52346, 7.965948], [5.523546, 5.522125, 15.936877], [2.76209, 2.76146, 7.965948], [2.761573, 2.760017, 15.931372], [5.521432, 5.525836, 3.969248], [5.524135, 5.52319, 11.948922], [5.52342, 5.520829, 19.932869], [2.759827, 2.763804, 3.984313], [2.762135, 2.76119, 11.948922], [2.761234, 2.758706, 19.921408], [2.759314, 5.525527, 2.041233], [2.761917, 5.52308, 10.015393], [2.761146, 5.520023, 17.989602], [-0.002162, 2.764192, 2.041213], [0.000402, 2.761108, 10.015407], [-0.00041, 2.7588, 17.989607], [2.760518, 0.00077, 5.912967], [2.762353, 5.523301, 13.882451], [5.52272, 2.762461, 5.912963], [5.523868, 2.761272, 13.882437], [5.52429, 2.759077, 21.859321], [1.139365, 1.710992, 23.938995], [1.143616, 1.708494, 32.181531], [1.14201, 1.708581, 40.405765], [3.809621, 1.136379, 23.940569], [3.814573, 1.141618, 32.182243], [3.813451, 1.141487, 40.405587], [3.862342, 1.173725, -0.00715], [1.713993, 4.381576, 23.938852], [1.710503, 4.379451, 32.181891], [1.708975, 4.380411, 40.406079], [4.384831, 3.806299, 23.940838], [4.38146, 3.812575, 32.182604], [4.380899, 3.813111, 40.405861], [4.347984, 3.868351, -0.007546], [0.0002, 5.521616, 26.0612], [0.001129, 5.522786, 34.28841], [-0.003274, -0.000614, 42.517783], [2.760505, 2.759333, 25.949378], [2.762063, 2.760292, 34.186008], [2.760273, 2.761864, 42.410667], [1.619255, 1.047635, 28.064877], [1.619576, 1.050583, 36.292888], [1.617448, 1.050092, 44.517915], [4.473358, 1.616737, 28.064273], [4.472619, 1.61746, 36.292175], [4.471137, 1.620545, 44.518828], [1.050084, 3.901694, 28.064751], [1.052689, 3.903626, 36.292527], [1.047229, 3.90384, 44.518094], [3.90446, 4.470571, 28.064321], [3.905732, 4.470503, 36.291814], [3.900702, 4.474095, 44.519076], [5.522379, 5.520906, 21.868117], [5.523348, 5.52187, 30.07266], [5.524179, 5.5223, 38.296293], [5.521971, 5.524857, 46.527747], [2.762014, 2.76012, 30.171842], [2.763245, 2.760793, 38.398694], [2.757473, 2.761648, 46.624143], [5.523911, 5.521135, 23.972222], [5.524538, 5.522535, 32.182067], [5.523307, 5.522929, 40.404207], [2.762181, 2.759091, 23.920312], [2.762538, 2.760535, 32.182067], [2.761493, 2.760899, 40.409508], [2.758832, 2.764089, 0.009045], [5.523673, 5.521068, 28.074845], [5.524654, 5.522543, 36.292351], [5.520866, 5.524461, 44.515839], [2.761726, 2.758983, 28.055854], [2.762654, 2.760543, 36.292351], [2.758951, 2.762144, 44.5249], [2.761006, 5.52144, 26.003188], [2.762494, 5.522564, 34.237211], [2.759881, 5.523867, 42.464376], [5.523379, 2.759614, 26.003158], [5.524698, 2.760514, 34.237207], [-0.002361, 2.761842, 42.464363], [2.762607, 5.521625, 21.859641], [2.761858, 5.522297, 30.122374], [2.762814, 5.522522, 38.347491], [2.758821, 5.524907, 46.586516], [5.523194, 2.760435, 30.122409], [5.524609, 2.760571, 38.347495], [5.522033, 2.762848, 46.58649]]}}, "run_times": ["r²SCAN relaxation of a strained layer in the DFT code, 4 runs (20 atoms): 32 to 79 s each on 16 vCPUs (AMD EPYC, Intel Xeon).", "r²SCAN bands and permittivity of a strained layer in the DFT code, 2 runs (20 atoms): 80 to 182 s each on 16 vCPUs (AMD EPYC, Intel Xeon).", "r²SCAN, HSE06, dielectric-dependent hybrid and spin–orbit levels of a strained layer in the DFT code, 2 runs (20 atoms): 118 to 139 s each on 16 vCPUs (AMD EPYC).", "r²SCAN relaxation of the superlattice (120 atoms): 262 s on 16 vCPUs (Intel Xeon)."]}